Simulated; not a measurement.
{"formula": "RbKAg2Br4", "space_group": "I222", "property": "electric field gradients and quadrupole couplings", "method": {"name": "r²SCAN+rVV10", "program": "dft", "known_error": "In our tests on 74 crystals, 83 quadrupole couplings of various elements lay typically 10% from the measured ones, and within 25% four times in five, though small ones can be far off."}, "notes": ["The gradients are for atoms at rest. Vzz is the tensor's principal value of largest size. A coupling is the size of eQVzz/h, for the isotope's tabulated quadrupole moment Q (Stone, IAEA, INDC(NDS)-0833, 2021).", "The remaining notes are on the crystal's structure and ground state.", "r²SCAN+rVV10 puts Cu's and Ag's filled d levels too high, so such a compound's gap is typically 1 to 2 eV too narrow, and can close."], "structure": {"cell": {"a": 7.835, "b": 7.932, "c": 8.106}, "sites": [["Rb", "2a", 0, 0, 0], ["K", "2c", 0, 0, 0.5], ["Ag", "4j", 0, 0.5, 0.1836], ["Br", "8k", 0.2306, 0.282, 0.779]], "relaxed_in": "r²SCAN+rVV10", "starting_structure": "a calculated one from the Alexandria database"}, "values": {"sites": {"Rb": {"Vzz_1e21_V_per_m2": 1.67, "asymmetry": 0.21, "isotope": "87Rb", "quadrupole_coupling_size_MHz": 5.4, "highest_NQR_line_MHz": 2.72}, "K": {"Vzz_1e21_V_per_m2": 0.72, "asymmetry": 0.62, "isotope": "39K", "quadrupole_coupling_size_MHz": 1.05, "highest_NQR_line_MHz": 0.559}, "Ag": {"Vzz_1e21_V_per_m2": -15.0, "asymmetry": 0.37}, "Br": {"Vzz_1e21_V_per_m2": 23.7, "asymmetry": 0.12, "Vzz_axis": "towards a neighbouring Ag", "isotope": "79Br", "quadrupole_coupling_size_MHz": 177, "highest_NQR_line_MHz": 88.5}}}, "ground_state": {"method": "r²SCAN+rVV10", "program": "dft", "energy_above_hull_meV_per_atom": 48, "magnetic_order": "none"}, "notes_on_the_results": {"notes": ["Among the atoms of Br, Vzz lies along 4 different directions.", "By Löwdin's projections, Br's p orbital along the axis of Vzz holds 1.76 electrons, and the two across it 1.94 each on average. These counts move charge from anions to cations, so they compare only between sites with like neighbours, and to about 0.03 electron. In our tests an imbalance of under 0.2 electron followed the gradient poorly."]}, "run_times": {"this_property": ["r²SCAN+rVV10 single point with electric field gradients (8 atoms, 192 k-points): 26 s on 4 vCPUs (Intel Xeon).", "r²SCAN+rVV10 single point (8 atoms, 192 k-points): 32 s on 4 vCPUs (Intel Xeon).", "Together these used 3.9 vCPU-minutes."]}}